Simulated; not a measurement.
{"formula": "Ce2HfZrN4", "space_group": "P2/m", "property": "band gap", "method": {"name": "HSE06, without phonons or spin–orbit coupling", "program": "dft", "known_error": "In our tests HSE06 left no gap in two magnets that are measured to have one of about 1 eV or more."}, "notes": ["The calculation keeps the crystal's symmetry, so it could miss a gap that needs orbitals or charges to order, or atoms to pair.", "The remaining notes are on the crystal's structure and ground state.", "r²SCAN leaves the 4f electron of trivalent Ce at the Fermi level, which can make an insulator a metal. A partly filled 4f shell has several states in r²SCAN, and a calculation can end in one that is up to 0.1 eV per atom above the lowest."], "caution": "Some of these results are doubtful; see the notes after them.", "values": {"band_gap_eV": 0.0, "sizes_of_the_largest_moments_within_atomic_spheres_μB": {"Ce": 0.89}}, "structure": {"cell": {"a": 5.745, "b": 3.316, "c": 6.042, "beta": 108.47}, "sites": [["Ce", "1a", 0, 0, 0], ["Ce", "1e", 0.5, 0.5, 0], ["Hf", "1f", 0, 0.5, 0.5], ["Zr", "1g", 0.5, 0, 0.5], ["N", "2m", 0.2331, 0, 0.7117], ["N", "2n", 0.2578, 0.5, 0.2862]], "relaxed_in": "r²SCAN", "starting_structure": "a calculated one from the Alexandria database"}, "ground_state": {"method": "r²SCAN", "program": "dft", "energy_above_hull_meV_per_atom": 0, "band_gap_eV": 0.0, "band_gap_with_spin_orbit_eV": 0.0, "magnetic_order": "antiferromagnetic", "kind_of_order_is_decided_in_this_method": false}, "notes_on_the_results": {"notes": ["The moments change markedly in HSE06: one on Ce is 0.87 μB, against 0.00 μB in r²SCAN.", "HSE06's run for the gap ends with other moments than the ground state's: the net moment per formula unit goes from 0.00 to 0.93 μB and the moment on one Ce goes from 0.00 to 0.87 μB.", "The remaining notes are on the crystal's structure and ground state.", "The magnetic order is undecided, since the lowest states are too close to rank with confidence. DFT often gives a metal weak moments that the real one lacks, so this one's may not be real."]}, "run_times": {"this_property": ["HSE06 single point with band energies, 2 runs (16 atoms, 4×4×4 k-mesh, bands at 9 k-points, spin-polarised): 13 to 88 min each on 16 vCPUs (Intel Xeon).", "PBEsol+U single point, 3 runs (16 atoms, 16 k-points, spin-polarised): 37 to 82 s each on 4 vCPUs (Intel Xeon), summing to 2.7 min.", "PBEsol+U search for the lowest filling of the orbitals (16 atoms, 16 k-points, spin-polarised, light settings): 3.0 min on 4 vCPUs (Intel Xeon).", "Together these used 27 vCPU-hours."]}}